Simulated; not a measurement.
{"formula": "Cs2NaEuBr6", "space_group": "Fm-3m", "property": "altermagnetism and spin splitting", "method": {"name": "r²SCAN+rVV10", "program": "dft", "known_error": "Its classing of a given order agreed with a second analysis for all 137 antiferromagnets in our tests, so it is as sure as the calculated order and structure."}, "notes": ["These values belong to the calculated collinear order, which may well not be the real one, and another order would have others.", "In the calculated order, spins are opposed in half of the Eu–Eu pairs at 7.99 Å and in all at 11.30 Å. The real crystal's pattern can be another.", "The remaining notes are on the crystal's structure and ground state.", "r²SCAN puts Eu's filled 4f levels too high, which narrows the gap of a compound of divalent Eu or closes it, and its volume can be 5% too small. It also binds trivalent Eu too weakly, by about 0.6 eV for each Eu atom beyond its usual error, in our test against measurement.", "Beside the open 4f shell of trivalent Ce, Eu or Yb, the gap in r²SCAN+rVV10 usually opens at the 4f levels, and was 4 to 8 times too narrow in our tests on five oxides.", "r²SCAN+rVV10 can choose the wrong magnetic order, or give one to a crystal that really has none."], "caution": "The crystal's structure or ground state is in some doubt; see the notes after the results.", "values": {"is_altermagnet": false, "largest_spin_moment_within_a_sphere_μB": 6.23}, "structure": {"cell": {"a": 11.305}, "sites": [["Cs", "8c", 0.25, 0.25, 0.25], ["Na", "4a", 0, 0, 0], ["Eu", "4b", 0.5, 0.5, 0.5], ["Br", "24e", 0.2505, 0, 0]], "relaxed_in": "r²SCAN+rVV10", "starting_structure": "a calculated one from the Alexandria database"}, "ground_state": {"method": "r²SCAN+rVV10", "program": "dft", "energy_above_hull_meV_per_atom": 0, "magnetic_order": "antiferromagnetic", "kind_of_order_is_decided_in_this_method": false}, "notes_on_the_results": {"notes": ["It isn't an altermagnet, since a translation takes one spin's atoms to the other's, which makes the two spins' bands the same at every k-point. None of the orders that were searched is one.", "The remaining notes are on the crystal's structure and ground state.", "Its Eu has a moment of about 6 μB, which marks it as trivalent, or nearly so. The real trivalent ion has no moment in its ground state, since its orbital moment, which is left out here, cancels its spin. r²SCAN+rVV10 also puts its one empty majority-spin 4f level at or just above the Fermi level, which closes any real gap or makes it far too narrow.", "The magnetic order is undecided, since the lowest states are too close to rank with confidence. The spins lie 7.9 Å or more apart and hardly couple, so they would be paramagnetic at all but the lowest temperatures.", "A distortion to a lower symmetry strains the crystal by up to 1.4%, which is averaged out in the structure that is given."]}}